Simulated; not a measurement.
{"formula": "Ba3La4O9", "space_group": "R3", "property": "spontaneous polarisation and its reversal", "method": {"name": "r²SCAN, by the Berry phase along a path from a relaxed non-polar structure, at 0 K", "program": "The DFT code, with our own scripts for that structure, the path, the branch and the barrier", "known_error": "In our tests on 22 ferroelectric phases, the polarisation at 0 K was typically 28% from the one measured at finite temperature and usually too high, by half or more in all five with barriers under 5 meV per atom. At worst it was 6.6 times the measured one in SrBi₂Ta₂O₉ and 3.5 times in Sn₂P₂S₆, or 1.9 and 2.3 times other published values, which we took up only after seeing those misses. No measurement tests the barrier or the field."}, "notes": ["The polarisation is the change from the reference, a non-polar structure halfway to the reversed crystal, on the one branch that the Berry phase follows over 5 points of a path from there to the crystal, which are interpolated and not relaxed. It is the charge that this route carries, and one that moves other atoms, or turns whole molecules, can give another size or the opposite sign.", "The reference was relaxed with its symmetry held, and is given with its own axes, origin and order of sites.", "The shifts of the crystal's sites run from the reference to the crystal, and are measured from the mean of the O atoms.", "The reference is the top of the path. Another route could be easier.", "The ideal field comes from the path's steepest slope of the energy against the polarisation, with the whole crystal turning over at once. Real crystals switch at far lower fields, by moving the walls between domains, if they don't break down first.", "Of three far references that were found, DFT was given only the two that a learned potential, PET-OMat, chose after relaxing each itself. No value here is the potential's.", "The remaining notes are on the crystal's structure and ground state.", "The gap in r²SCAN is typically 20 to 30% too narrow, by our tests."], "caution": "Some of these results are doubtful; see the notes after them.", "structure": {"cell": {"a": 6.364, "c": 27.08}, "sites": [["Ba", "3a", 0, 0, 0], ["Ba", "3a", 0, 0, 0.1722], ["Ba", "3a", 0, 0, 0.5729], ["La", "3a", 0, 0, 0.305], ["La", "3a", 0, 0, 0.4324], ["La", "3a", 0, 0, 0.7401], ["La", "3a", 0, 0, 0.8691], ["O", "9b", 0.0183, 0.6154, 0.0333], ["O", "9b", 0.0732, 0.3376, 0.92], ["O", "9b", 0.0776, 0.7357, 0.4791]], "relaxed_in": "r²SCAN", "starting_structure": "a calculated one from the Alexandria database"}, "values": {"spontaneous_polarisation_μC_per_cm2": 9.9, "switching_barrier_upper_bound_meV_per_atom": 1.0, "polar_well_depth_upper_bound_meV_per_atom": 1.0, "ideal_switching_field_upper_bound_MV_per_cm": 1.3, "its_components_along_the_axes_μC_per_cm2": {"c": -9.9}, "quanta_between_branches_μC_per_cm2": {"c": 137}, "shifts_along_the_polarisation_Å": {"Ba1": 0.07, "Ba2": 0.07, "Ba3": 0.42, "La1": 0.05, "La2": 0.08, "La3": 0.05, "La4": 0.03, "O1": -0.03, "O2": 0.05, "O3": -0.03}, "reference_band_gap_eV": 3.35, "reference_energy_above_the_crystal_meV_per_atom": 1.0, "reference_structure": {"space_group": "R32", "cell": {"a": 6.371, "c": 27.006}, "sites": [["Ba", "3a", 0, 0, 0], ["Ba", "6c", 0, 0, 0.4139], ["La", "6c", 0, 0, 0.1534], ["La", "6c", 0, 0, 0.2816], ["O", "9d", 0.4055, 0, 0], ["O", "18f", 0.0142, 0.6074, 0.4438]]}}, "ground_state": {"method": "r²SCAN", "program": "dft", "energy_above_hull_meV_per_atom": 55, "magnetic_order": "none"}, "notes_on_the_results": {"notes": ["The path has a gap at every point that was calculated.", "The search went on to far references, which take a large shear, or a shift of over 1.2 Å for some atom or 0.56 Å as a root mean square. Their paths' values are printed only for comparison, since a real crystal may well not switch by so long a route.", "A far one, in space group R-3, lies 25.7 meV per atom above the crystal. Its unrelaxed path's barrier is 188 meV per atom, and it carries 9.9 μC/cm²."]}, "run_times": {"this_property": ["r²SCAN relaxation (16 atoms, 36 k-points, 8 steps): 21 s on 4 vCPUs (AMD EPYC).", "r²SCAN relaxation, 4 runs (16 atoms): from 9 s (36 k-points, 2 steps) to 24 s (32 k-points, 15 steps) on 16 vCPUs (AMD EPYC), summing to 66 s.", "r²SCAN single point (16 atoms, 196 k-points): 33 s on 4 vCPUs (AMD EPYC).", "r²SCAN single point (16 atoms, 120 k-points): 16 s on 16 vCPUs (AMD EPYC).", "r²SCAN single point with band energies, 3 runs (16 atoms): from 13 s (36 k-points, bands at 3 k-points) to 32 s (36 k-points, bands at 39 k-points) on 4 vCPUs (AMD EPYC), summing to 63 s.", "r²SCAN single point with band energies (16 atoms, 32 k-points, bands at 144 k-points): 24 s on 16 vCPUs (AMD EPYC).", "r²SCAN single point with Berry-phase polarisation, 5 runs (16 atoms, 4×4×4 k-mesh): 36 to 41 s each on 4 vCPUs (AMD EPYC), summing to 3.2 min.", "r²SCAN single point with Berry-phase polarisation, 10 runs (16 atoms, 4×4×4 k-mesh): 31 to 41 s each on 16 vCPUs (AMD EPYC), summing to 6.0 min.", "The learned potential PET-OMat, screening of polarisation-switching paths (16 atoms, 3 paths): 22 s on 4 vCPUs (AMD EPYC).", "Together these used 2.4 vCPU-hours."]}}